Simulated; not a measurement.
{"formula": "Mg2InSn", "space_group": "P4/mmm", "property": "plasma frequency and Fermi velocity", "method": {"name": "r²SCAN", "program": "The DFT code and BoltzTraP2 26.3.1", "known_error": "In our tests on 28 metals, its plasma frequencies missed the measured ones by 13% in the median and were mostly too high, most of all in the magnets Fe and FeSn, at 1.7 and 2.6 times the measured."}, "notes": ["BoltzTraP2 interpolated the bands from 3495 irreducible k-points. The sums over the Fermi surface are at 300 K, without spin–orbit coupling. The plasma frequency is Drude's, unscreened. All electrons are taken to have one mean free path λ, which isn't calculated. Correlations that make electrons heavier are left out."], "values": {"plasma_frequency_eV": 8.73, "rms_fermi_velocity_1e5_m_per_s": 13.6, "resistivity_times_mean_free_path_1e-16_ohm_m2": 9.16, "lowest_plasma_frequency_eV": 8.07, "highest_plasma_frequency_eV": 9.04, "resistivity_times_mean_free_path_along_best_axis_1e-16_ohm_m2": 8.74, "resistivity_times_mean_free_path_along_worst_axis_1e-16_ohm_m2": 10.1}, "structure": {"cell": {"a": 4.621, "c": 4.321}, "sites": [["Mg", "2e", 0, 0.5, 0.5], ["In", "1a", 0, 0, 0], ["Sn", "1c", 0.5, 0.5, 0]], "relaxed_in": "r²SCAN", "starting_structure": "a calculated one from the Alexandria database"}, "ground_state": {"method": "r²SCAN", "program": "dft", "energy_above_hull_meV_per_atom": 82, "magnetic_order": "none"}, "notes_on_the_results": {"notes": ["The plasma frequency is 9.04 eV in the ab plane and 8.07 along c, with a root mean square of 8.73. On their own k-mesh, these sums have 0.36 states per eV and atom at the Fermi level.", "The resistivity times λ is 8.74 × 10⁻¹⁶ Ω m² in the ab plane and 10.1 along c, with a harmonic mean of 9.16."]}, "run_times": {"this_property": ["r²SCAN single point with band energies, 7 runs (4 atoms, 490 k-points): from 8 s (bands at 216 k-points) to 15 s (bands at 320 k-points) on 4 vCPUs (AMD EPYC), summing to 85 s.", "r²SCAN single point with band energies, 2 runs (4 atoms, 490 k-points): 13 s (bands at 1,320 k-points) and 16 s (bands at 3,495 k-points) on 16 vCPUs (AMD EPYC).", "BoltzTraP2, band interpolation and Boltzmann transport, 4 runs (4 atoms, 5 bands): from 11 s (216 irreducible k-points) to 20 s (1,320 irreducible k-points) on 4 vCPUs (Intel Xeon), summing to 54 s.", "BoltzTraP2, band interpolation and Boltzmann transport (4 atoms, 5 bands, 3,495 irreducible k-points): 69 s on 32 vCPUs (AMD EPYC).", "Together these used 54 vCPU-minutes."]}}